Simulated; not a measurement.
{"formula": "GaPO4", "space_group": "C222_1", "property": "electronic permittivity and Born charges", "method": {"name": "HSE06 perturbation theory, with the ions held, on the structure from r²SCAN", "program": "dft", "known_error": "In our tests of HSE06 on 19 crystals without moments, the electronic permittivity was typically 2% from the measured one, and at worst 35% too low."}, "notes": ["The indices and the reflectance, at normal incidence, hold well below the gap and above the vibrations, and the polarisability is by Clausius and Mossotti's relation. A single permittivity is a mean over directions, and the single index and the reflectance follow from the mean electronic permittivity. The principal indices are listed lowest first, and the birefringence is their spread.", "Tensors have x along a and y in the plane of a and b, and a Born tensor is that of the atom at its site's listed position, with a row for each direction of the field. An element's sites are numbered in the structure's order.", "The structure's stability wasn't tested in HSE06.", "The remaining notes are on the crystal's structure and ground state.", "A real form can lie above another if it is made at high pressure or temperature. DFT can also misrank two forms, as r²SCAN puts rutile above anatase, and hcp Co above bcc.", "The gap in r²SCAN is typically 20 to 30% too narrow, by our tests."], "caution": "The crystal's structure or ground state is in some doubt; see the notes after the results.", "values": {"electronic_permittivity": 2.39, "refractive_index": 1.55, "principal_refractive_indices": [1.542, 1.546, 1.549], "birefringence": 0.006, "reflectance_below_the_gap": 0.046, "electronic_polarisability_Å3_per_formula_unit": 6.33, "electronic_permittivity_tensor": [[2.4, 0, 0], [0, 2.39, 0], [0, 0, 2.38]], "born_charges_e": [{"site": "Ga", "mean": 2.96, "tensor": [[3.01, 0, 0], [0, 2.97, -0.23], [0, 0.45, 2.9]]}, {"site": "P", "mean": 3.57, "tensor": [[3.55, 0, -0.61], [0, 3.64, 0], [0.86, 0, 3.52]]}, {"site": "O1", "mean": -1.63, "tensor": [[-1.3, 0.55, 0.5], [0.43, -1.82, -0.72], [0.22, -0.73, -1.77]]}, {"site": "O2", "mean": -1.63, "tensor": [[-1.98, -0.68, -0.42], [-0.75, -1.48, -0.35], [-0.7, -0.35, -1.44]]}]}, "measured": ["Measured on GaPO4 (P3121): electronic permittivity 2.57 (optical).", "Measured on GaPO4 (cristobalite type): refractive index 1.56 (at 589 nm)."], "structure": {"cell": {"a": 6.963, "b": 6.986, "c": 6.887}, "sites": [["Ga", "4a", 0.1842, 0, 0], ["P", "4b", 0, 0.3198, 0.25], ["O", "8c", 0.0272, 0.1984, 0.0664], ["O", "8c", 0.1773, 0.4463, 0.2827]], "relaxed_in": "r²SCAN", "starting_structure": "a measured one from the Crystallography Open Database"}, "ground_state": {"method": "r²SCAN", "program": "dft", "energy_above_hull_meV_per_atom": 8, "magnetic_order": "none"}, "notes_on_the_results": {"notes": ["The remaining notes are on the crystal's structure and ground state.", "The crystal lies 8 meV per atom above another structure of this formula, a measured one (COD 1518035) in space group P3_121."]}, "run_times": {"this_property": ["HSE06 single point (12 atoms, 3×3×3 k-mesh): 12 s on 16 vCPUs (AMD EPYC).", "HSE06 DFPT permittivity and Born charges with their ground state (12 atoms, 3×3×3 k-mesh): 3.3 min on 16 vCPUs (AMD EPYC).", "Together these used 57 vCPU-minutes."]}}